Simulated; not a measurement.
{"formula": "C16H4F10N4", "space_group": "P-1", "property": "band gap under pressure", "method": {"name": "r²SCAN+rVV10, from cells of slightly less and more volume with the shape and atoms relaxed, at 0 K", "program": "dft", "known_error": "In our tests of r²SCAN on nine mostly stiff crystals without moments, the gap's dE/d ln V was on average 1.0 eV from the measured one and its dE/dP 7 meV per GPa, though a soft crystal's error per GPa can be many times that."}, "notes": ["Its molecules, chains or layers are only weakly bound to one another, so the modulus, and any slope per GPa, is rough.", "The remaining notes are on the crystal's structure and ground state.", "In a crystal of molecules, the gap in r²SCAN+rVV10 was typically 35 to 45% narrower than by G₀W₀ in our tests."], "structure": {"cell": {"a": 4.786, "b": 7.011, "c": 10.519, "alpha": 86.58, "beta": 83.93, "gamma": 89.34}, "sites": [["C", "2i", 0.0308, 0.3823, 0.2893], ["C", "2i", 0.1518, 0.2062, 0.0838], ["C", "2i", 0.2489, 0.7018, 0.5291], ["C", "2i", 0.2618, 0.3246, 0.1876], ["C", "2i", 0.2956, 0.3972, 0.6483], ["C", "2i", 0.342, 0.8303, 0.4223], ["C", "2i", 0.3873, 0.5245, 0.5438], ["C", "2i", 0.4372, 0.2174, 0.6628], ["H", "2i", 0.231, 0.9652, 0.411], ["H", "2i", 0.3653, 0.1223, 0.7442], ["N", "2i", 0.0347, 0.7481, 0.6152], ["N", "2i", 0.0818, 0.4466, 0.7332], ["F", "2i", 0.062, 0.7044, 0.9654], ["F", "2i", 0.0645, 0.035, 0.1356], ["F", "2i", 0.3564, 0.1792, 0.9904], ["F", "2i", 0.3908, 0.4793, 0.1283], ["F", "2i", 0.4591, 0.2141, 0.2417]], "relaxed_in": "r²SCAN+rVV10", "starting_structure": "a measured one from the Crystallography Open Database"}, "values": {"gap_slope_with_pressure_meV_per_GPa": -78.5, "gap_slope_with_log_volume_eV": 1.22, "least_direct_gap_slope_with_log_volume_eV": 1.07, "hydrostatic_bulk_modulus_GPa": 15.6}, "ground_state": {"method": "r²SCAN+rVV10", "program": "dft", "energy_above_hull_meV_per_atom": 212, "band_gap_eV": 2.25, "magnetic_order": "none"}, "notes_on_the_results": {"notes": ["With 2% less and more volume (steps of 0.02 in ln V), and the shape and atoms relaxed, the pressure changes by +0.34 and −0.28 GPa, which is a bulk modulus of 15.6 GPa. Each 1% of volume changes a by 0.37%, b by 0.34% and c by 0.31%, and the angles too.", "The r²SCAN+rVV10 gap changes by −25 meV when squeezed and by +24 meV when stretched, so dE/d ln V is 1.22 eV and dE/dP is −78.5 meV per GPa.", "The least direct gap changes by −22 meV when squeezed and by +21 meV when stretched, so its dE/d ln V is 1.07 eV and its dE/dP is −68.5 meV per GPa."]}, "run_times": {"this_property": ["r²SCAN+rVV10 relaxation in a fixed cell, 11 runs (34 atoms, 120 k-points): from 22 s (1 step) to 1.7 min (7 steps) on 16 vCPUs (Intel Xeon), summing to 9.7 min.", "r²SCAN+rVV10 single point with band energies, 3 runs (34 atoms, 30 k-points, bands at 64 k-points): 8 to 27 s each on 16 vCPUs, summing to 54 s.", "Together these used 2.8 vCPU-hours."]}}